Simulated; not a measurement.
{"formula": "Sc4Ir7Ge6", "space_group": "Im-3m", "property": "surface energy and work function", "of": {"face": "(1 1 0)", "terminations": ["Sc2IrGe2, with 2 Ir at 1.44 Å beneath it as cut", "2 Ir, with 2 Ge at 0.36 Å beneath it as cut"]}, "method": {"name": "r²SCAN on a slab", "program": "dft", "known_error": "In our r²SCAN tests, work functions were 0.2 eV too low on average and up to 0.7 (37 faces of 16 crystals), and five elements' mean surface energies within 21% of measurement; compounds' are untested."}, "notes": ["The surface stress is rough: in our test on one face of a metal, it went from 0.8 to 1.9 N/m with the mesh and the thickness.", "The cut breaks 12.8 Ir–Ge (2.54 to 2.55 Å), 12.8 Sc–Ge (2.93 Å), 12.8 Sc–Ir (2.88 Å) and 4.3 Ir–Ir (2.88 Å) bonds per nm², for the two new faces together.", "The slab's two sides differ, so its energy and stress are their means, and any pair of numbers is in the order of the terminations.", "The slab is bare and stoichiometric. A learned potential (PET-OMat) chose its cut and starting positions, from which r²SCAN relaxed it, with its middle held. A reconstruction may have been missed, and no other thickness was tried.", "The values leave out spin–orbit coupling."], "values": {"mean_surface_energy_J_per_m2": 1.97, "work_function_eV": [3.68, 4.94], "mean_tensile_surface_stress_averaged_over_directions_N_per_m": 1.2, "outer_atoms_move_out_from_slab_middle_A": [{"Sc": -0.18, "Ir": -0.28, "Ge": -0.01}, {"Ir": -0.26}]}, "structure": {"cell": {"a": 8.147}, "sites": [["Sc", "8c", 0.25, 0.25, 0.25], ["Ir", "2a", 0, 0, 0], ["Ir", "12d", 0.25, 0, 0.5], ["Ge", "12e", 0.3131, 0, 0]], "relaxed_in": "r²SCAN", "starting_structure": "a calculated one from the Materials Project", "slab": {"atoms": 34, "thickness_A": 11.5, "surface_cell": {"a": 7.06, "b": 7.06, "gamma": 109.5}}}, "ground_state": {"method": "r²SCAN", "program": "dft", "energy_above_hull_meV_per_atom": 0, "magnetic_order": "none"}, "run_times": {"this_property": ["The learned potential PET-OMat, first guess at the structure, which DFT may not use (17 atoms): 18 s on 4 vCPUs (AMD EPYC).", "The learned potential PET-OMat, screening and relaxations of candidate slabs, 3 runs (at most 112 atoms): from 46 s (1 face) to 2.3 min (7 faces) on 16 vCPUs, summing to 4.4 min.", "r²SCAN relaxation in a fixed cell, 3 runs (cell with vacuum): from 54 s (51 atoms, 25 k-points, 5 steps) to 1.9 min (85 atoms, 16 k-points, 6 steps) on 16 vCPUs (AMD EPYC), summing to 4.4 min.", "r²SCAN relaxation in a fixed cell (34 atoms, 36 k-points, cell with vacuum, 5 steps): 5 s on one H100 GPU.", "r²SCAN single point, 2 runs (cell with vacuum): 4 s (34 atoms, 64 k-points) and 5 s (85 atoms, 25 k-points) on one H100 GPU.", "r²SCAN single point, 3 runs (17 atoms): from 1.8 min (784 k-points) to 2.5 min (768 k-points) on 4 vCPUs, summing to 6.2 min.", "r²SCAN single point, 2 runs (51 atoms, 49 k-points, cell with vacuum): 67 to 73 s each on 16 vCPUs.", "Together these used 3.4 vCPU-hours and 14 s of an H100.", "These runs were for 4 cuts of its faces together."]}}